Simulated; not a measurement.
{"material": "amorphous Ta₈₆Zr₁₄ oxide", "family": "amorphous high-κ oxides", "design": {"base": "Ta", "second": "Zr", "second_percent": 14, "third": null, "third_percent": 0, "fourth": null, "fourth_percent": 0, "nitrogen": 0}, "nominal_atomic_percent": {"O": 70.85, "Ta": 25.07, "Zr": 4.08}, "method": "One cell of this glass, which learned potentials quenched from the melt and DFT then relaxed. One cell's values scatter about the glass's. Springs kept the hot anions from pairing. So fast a quench leaves more disorder than a real glass has, and the composition may really crystallise or unmix. VASP then calculated the cells in r²SCAN+rVV10 at one k-point, without spin. A cell counts as relaxed if no force is over 0.15 eV/Å. A learned potential proposes how the ions follow a strain or a field, and directions in which it slides are pinned. That can leave one cell's modulus a fifth too high. The moduli are Voigt's averages, an upper bound. Neighbours are counted within 1.32 times the cation's usual distance to its three nearest anions, and their means are over the cations. The mean bond length averages each kind of bond's median. The formation energy is from the elements' crystals and molecules, whose runs had their own cutoff and k-meshes, with no correction. The electrons' responses are plain r²SCAN's. The spectrum is of independent electrons on a finer mesh, with the empty bands raised by HSE06's shift. Tauc's line is fitted where α is 30,000 to 200,000 per cm, and no gap is given where it ends well below the cells' lowest transitions. The index is at 633 nm, from ε∞ in a finite field, with that spectrum's dispersion.", "check_against_measurements": {"summary": "Against measurements on dense films and bulk glasses of oxides and oxynitrides, this method's mean error, and its root-mean-square error in a change, were: density 1% low and 5% (45 cases); Young's modulus 18% low and 21% (29 cases); index 1% high and 3% (34 cases); dielectric constant κ 3% low and 37% (76 cases); Tauc gap 13% low and 23% (31 cases, and 1 with no value). Over amorphous materials of all sorts, they were 1% high and 2% for 50 bond lengths, and 1% high and 13% for 53 coordination numbers. No formation energy or thermal conductivity was compared.", "properties": {"density": {"bar": "met", "least_change_taken_as_resolved": "12%"}, "Young's modulus": {"bar": "missed, with an error in a change of 21% (23% among films), against a bar of 11% and 64% for predicting no change", "least_change_taken_as_resolved": "26%"}, "refractive index": {"bar": "missed, with an error in a change of 4.1% among films, against a bar of 3.5% and 19% for predicting no change", "least_change_taken_as_resolved": "7%"}, "dielectric constant κ": {"bar": "missed, with an error in a change of 37% (45% among films), against a bar of 15% and 90% for predicting no change", "least_change_taken_as_resolved": "57%"}, "Tauc gap": {"bar": "missed, with an error in a change of 23%, against a bar of 9% and 39% for predicting no change", "least_change_taken_as_resolved": "26%"}, "mean bond length": {"bar": "missed, with an error in a change of 2.7% among films, against a bar of 2% and 22% for predicting no change", "least_change_taken_as_resolved": "4%"}, "mean coordination number": {"bar": "missed, with an error in a change of 13% (15% among films), against a bar of 10% and 69% for predicting no change", "least_change_taken_as_resolved": "17%"}}}, "atoms_in_the_cell": {"O": 68, "Ta": 24, "Zr": 4}, "density_g_per_cm3": 7.11, "mean_coordination": 5.643, "mean_bond_length_angstrom": 1.984, "formation_energy_ev_per_atom": -3.088, "static_dielectric_constant": 19.658, "refractive_index": 2.096, "tauc_gap_ev": 4.639, "electronic_dielectric_constant": 4.214, "hse06_gap_between_levels_at_gamma_ev": 4.679, "failures": ["It gave no elastic constants. They came out unstable, which this method's noise can cause."], "structure_from_the_learned_potential": {"cubic_cell_side_angstrom": 11.113, "positions_angstrom": {"O": [[1.13, 5.219, 9.577], [7.033, 7.342, 3.336], [0.328, 3.172, 7.953], [5.801, 9.441, 2.587], [10.693, 7.612, 8.65], [1.247, 1.436, 1.13], [8.028, 7.297, 0.49], [1.414, 9.043, 6.956], [3.123, 2.717, 8.1], [7.134, 5.516, 5.165], [9.668, 6.335, 6.518], [8.792, 3.263, 9.518], [4.003, 2.568, 1.998], [3.047, 0.545, 2.957], [1.05, 6.268, 0.968], [6.007, 2.791, 9.07], [1.322, 4.152, 5.627], [10.242, 8.884, 6.076], [1.871, 6.532, 7.078], [3.316, 4.986, 0.956], [5.915, 5.781, 7.336], [8.68, 9.36, 10.055], [2.966, 7.759, 10.61], [6.185, 3.168, 6.504], [7.976, 10.266, 7.569], [7.067, 10.006, 4.652], [0.141, 3.029, 10.817], [3.841, 5.135, 9.535], [7.155, 4.724, 2.308], [9.776, 5.576, 10.298], [4.147, 0.245, 10.793], [10.023, 0.266, 10.838], [8.154, 1.183, 3.586], [6.725, 0.956, 1.184], [2.681, 10.045, 1.098], [3.135, 2.571, 10.774], [0.198, 4.261, 2.343], [4.462, 9.509, 6.033], [5.596, 8.901, 0.055], [5.57, 0.838, 3.934], [0.3, 1.565, 5.904], [10.569, 8.328, 0.279], [2.319, 5.509, 3.494], [8.303, 4.486, 7.462], [1.171, 8.055, 2.752], [9.065, 3.919, 4.288], [7.422, 7.933, 6.068], [5.337, 6.57, 1.459], [10.76, 1.734, 3.254], [2.153, 0.404, 7.095], [3.609, 4.471, 6.345], [9.811, 6.37, 3.04], [7.76, 1.099, 9.37], [8.323, 9.844, 1.928], [4.968, 3.814, 3.954], [4.38, 6.556, 5.062], [8.607, 1.809, 6.721], [3.555, 8.836, 3.635], [0.154, 10.323, 2.175], [1.364, 10.298, 4.692], [5.789, 3.619, 0.25], [10.61, 10.882, 8.014], [9.663, 10.99, 5.261], [3.735, 9.61, 8.847], [3.083, 2.033, 5.341], [9.001, 2.711, 1.149], [0.734, 6.742, 4.927], [8.008, 7.125, 8.76]], "Ta": [[2.475, 5.786, 5.393], [3.036, 1.147, 1.001], [9.975, 9.942, 0.975], [2.007, 9.68, 2.994], [2.405, 5.955, 10.773], [10.835, 2.646, 1.641], [10.693, 4.034, 9.471], [5.396, 4.721, 5.812], [0.634, 6.184, 2.815], [0.259, 10.729, 6.192], [0.113, 7.324, 6.823], [3.905, 9.444, 10.776], [3.058, 9.904, 7.167], [9.087, 10.893, 9.141], [7.61, 2.811, 7.882], [4.138, 1.943, 3.843], [6.595, 7.893, 1.514], [7.755, 6.299, 7.125], [4.202, 3.346, 9.493], [1.763, 2.704, 6.692], [8.226, 5.444, 3.583], [8.363, 9.596, 5.93], [9.386, 7.364, 10.121], [6.994, 0.014, 2.782]], "Zr": [[7.423, 2.444, 11.059], [9.527, 2.019, 4.798], [5.369, 8.446, 4.442], [5.053, 4.549, 1.85]]}}, "structure_relaxed_by_dft": {"cubic_cell_side_angstrom": 11.062, "positions_angstrom": {"O": [[1.082, 5.269, 9.455], [7.013, 7.287, 3.331], [0.384, 3.146, 7.921], [5.755, 9.4, 2.571], [10.644, 7.613, 8.621], [1.175, 1.359, 1.086], [7.982, 7.228, 0.491], [1.437, 9.002, 6.96], [3.178, 2.673, 8.101], [7.114, 5.447, 5.166], [9.646, 6.287, 6.51], [8.784, 3.186, 9.503], [3.9, 2.583, 2.005], [3.024, 0.522, 2.935], [1.006, 6.252, 0.925], [5.997, 2.825, 9.051], [1.301, 4.117, 5.561], [10.221, 8.843, 6.055], [1.896, 6.499, 7.048], [3.26, 4.984, 0.907], [5.896, 5.709, 7.344], [8.635, 9.343, 10.05], [2.946, 7.767, 10.553], [6.172, 3.106, 6.47], [7.941, 10.202, 7.537], [7.065, 9.944, 4.596], [0.183, 3.091, 10.784], [3.8, 5.151, 9.445], [7.069, 4.68, 2.265], [9.703, 5.54, 10.249], [4.167, 0.289, 10.741], [9.937, 0.329, 10.813], [8.169, 1.16, 3.551], [6.687, 0.961, 1.165], [2.668, 10.011, 1.063], [3.031, 2.582, 10.735], [0.22, 4.232, 2.336], [4.497, 9.469, 5.981], [5.623, 8.873, 0.02], [5.567, 0.825, 3.909], [0.338, 1.564, 5.881], [10.527, 8.294, 0.287], [2.347, 5.499, 3.431], [8.3, 4.455, 7.499], [1.159, 8.017, 2.716], [9.013, 3.895, 4.228], [7.385, 7.887, 6.039], [5.26, 6.578, 1.5], [10.765, 1.721, 3.25], [2.146, 0.425, 7.093], [3.563, 4.379, 6.332], [9.743, 6.339, 3.001], [7.66, 1.093, 9.326], [8.248, 9.751, 1.903], [4.925, 3.785, 3.954], [4.384, 6.469, 5.061], [8.616, 1.776, 6.704], [3.537, 8.764, 3.608], [0.129, 10.271, 2.193], [1.395, 10.228, 4.697], [5.638, 3.602, 0.244], [10.577, 10.846, 8.007], [9.646, 10.946, 5.24], [3.762, 9.601, 8.789], [3.081, 1.974, 5.323], [8.94, 2.709, 1.156], [0.731, 6.702, 4.892], [7.961, 7.128, 8.715]], "Ta": [[2.437, 5.718, 5.349], [2.982, 1.143, 0.978], [9.91, 9.91, 0.965], [2.001, 9.643, 2.969], [2.355, 5.971, 10.67], [10.774, 2.623, 1.619], [10.626, 4.021, 9.403], [5.363, 4.679, 5.812], [0.624, 6.153, 2.784], [0.278, 10.689, 6.196], [0.146, 7.292, 6.816], [3.923, 9.432, 10.704], [3.084, 9.88, 7.108], [9.027, 10.867, 9.104], [7.58, 2.764, 7.851], [4.118, 1.92, 3.819], [6.559, 7.875, 1.501], [7.733, 6.258, 7.091], [4.2, 3.369, 9.536], [1.836, 2.698, 6.692], [8.153, 5.422, 3.533], [8.35, 9.545, 5.892], [9.335, 7.335, 10.086], [6.974, 0.013, 2.775]], "Zr": [[7.34, 2.459, 11.015], [9.536, 2.027, 4.783], [5.348, 8.385, 4.425], [4.938, 4.562, 1.877]]}}, "run_times": ["melt and quench on the learned potential PET-MAD-S 1.6 (with VASP's single points, to correct its pressure), 6 runs (96 to 103 atoms): 4,244 to 11,401 s each on 4 vCPUs (AMD EPYC, Intel Xeon).", "r²SCAN+rVV10 relaxation in VASP, 6 runs (96 to 103 atoms): 446 to 4,885 s each on 16 vCPUs (AMD EPYC).", "r²SCAN response to a field in VASP, 4 runs (96 to 103 atoms): 1,501 to 3,573 s each on 16 vCPUs (AMD EPYC, Intel Xeon).", "r²SCAN+rVV10 force constants in VASP, 4 runs (96 to 103 atoms): 532 to 1,486 s each on 16 vCPUs (AMD EPYC, Intel Xeon).", "r²SCAN+rVV10 elastic constants in VASP, 5 runs (96 to 103 atoms): 953 to 1,668 s each on 16 vCPUs (AMD EPYC).", "HSE06 levels in VASP, 4 runs (96 to 103 atoms): 275 to 493 s each on 16 vCPUs (AMD EPYC, Intel Xeon).", "r²SCAN optical spectrum in VASP, 4 runs (96 to 103 atoms): 546 to 1,001 s each on 16 vCPUs (AMD EPYC, Intel Xeon).", "r²SCAN response to a field in VASP (again, by damped steps, as the Born charges had missed their sum rule) (103 atoms): 3,042 s on 16 vCPUs (AMD EPYC).", "r²SCAN+rVV10 elastic constants in VASP, with no result: 953 s on 16 vCPUs (Intel Xeon)."]}